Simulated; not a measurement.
{"formula": "Sc3As2", "space_group": "Pnma", "property": "orbital make-up of the electronic states", "method": {"name": "r²SCAN, with Löwdin's projections of the states", "program": "our DFT code", "known_error": "In our tests on 61 crystals, our DFT code and VASP agreed within 0.05 eV on a centre and 1 point on a share nine times in ten, but another choice of orbitals often changes a share by 10 to 60% of itself, and typically moves a centre by 0.1 eV, or by 0.3 for an early metal's d and 0.7 for a metal's p."}, "notes": ["Our DFT code projects the states on free atoms' orbitals, made orthogonal by Löwdin's method, and our own script averages over energy, so counts and shares are approximate.", "A shell's centre is the mean energy of the middle 80% of its filled states, over all its element's atoms, and its marks are the means around their 10% and 90% points. Its count includes its share of the bonds, so a formally empty shell has one too.", "Energies are from the Fermi level, and states are counted down to −17 eV. A shell may have gaps between its marks, so its centre is a mean and needn't be a level. Weight in a distant band can pull a mark far out, and the centre too.", "Densities of states are of both spins, and are converged to about 5%, except beside narrow peaks and in dips. Those at the Fermi level are averaged over about 0.1 eV, so beside a steep edge they take in its tail.", "The rest of the states lies in shells that aren't named, such as most elements' outer s, or in no orbital, as between the atoms. Most metals' empty p shells aren't projected on, so their neighbours' counts and shares take in part of that weight.", "The d shell of Sc is wide enough to take in part of the neighbours' states, so its weight in the filled states and at the Fermi level can be too high."], "caution": "The crystal's structure or ground state is in some doubt; see the notes after the results.", "values": {"filled_shells": {"Sc 3d": {"electrons_per_atom": 1.9, "centre_eV": -2.09, "lower_mark_eV": null, "upper_mark_eV": -0.2}, "As 4s": {"electrons_per_atom": 1.6, "centre_eV": -11.5, "lower_mark_eV": -12.0, "upper_mark_eV": -10.6}, "As 4p": {"electrons_per_atom": 4.1, "centre_eV": -3.49, "lower_mark_eV": -4.9, "upper_mark_eV": -2.4}}, "states_at_the_fermi_level_per_eV_per_atom": 0.58, "mean_states_per_eV_per_atom_in_ranges_from_the_fermi_level": {"−1.5 to 0 eV": 0.4, "−0.3 to 0 eV": 0.62, "0 to 0.3 eV": 0.7, "0 to 1.5 eV": 0.82}, "shares_at_the_fermi_level_percent": {"Sc 3d": 89, "As 4p": 4, "the rest": 7}, "states_at_the_fermi_level_per_eV_per_atom_of_its_element": {"Sc 3d": 0.87, "As 4s": 0.006, "As 4p": 0.054}}, "structure": {"cell": {"a": 7.141, "b": 3.878, "c": 14.774}, "sites": [["Sc", "4c", 0.0038, 0.25, 0.1039], ["Sc", "4c", 0.1629, 0.25, 0.7245], ["Sc", "4c", 0.362, 0.25, 0.9309], ["As", "4c", 0.1225, 0.25, 0.2941], ["As", "4c", 0.2539, 0.25, 0.5436]], "relaxed_in": "r²SCAN", "starting_structure": "a calculated one from the Materials Project"}, "ground_state": {"method": "r²SCAN", "program": "our DFT code", "energy_above_hull_meV_per_atom": 0, "magnetic_order": "none"}, "notes_on_the_results": {"notes": ["Part of Sc 3d lies far down, among the s bands, which pull its lower mark down to −6.6 eV, so that isn't given as a value.", "Within 1.5 eV of the Fermi level the density of states, per eV and atom and averaged over about 0.1 eV, is highest (1.04) at the upper end of that range. Unaveraged, it is under 0.002, as in a gap or a very light band, from about −1.68 to −1.13 eV.", "The remaining notes are on the crystal's structure and ground state.", "Learned potentials relaxed some other structures of this formula and put them higher, and DFT didn't calculate them, so one may still be lower."]}, "run_times": {"this_property": ["Our DFT code, r²SCAN single point with density of states (20 atoms, 135 k-points, 765-point k-mesh for the density of states): 1.7 min on 16 vCPUs (AMD EPYC)."]}}